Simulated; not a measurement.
{"formula": "MgFeCrO4", "space_group": "Imma", "property": "infrared spectrum", "method": {"name": "r²SCAN+U (U = 2.5 eV on Fe and 1 eV on Cr), from the harmonic vibrations at Γ and the Born charges, with those charges from Berry phases, and with the electronic permittivity in HSE06", "program": "dft", "known_error": "In our tests of r²SCAN on 200 measured infrared and Raman lines of 41 crystals, half of the frequencies were within 1.6% and nine in ten within 7%, soft ones worst, but no intensity was compared with a measurement; none of those tests was on a magnet."}, "notes": ["In our tests HSE06's electronic permittivity was 5% below the measured one in MnO, and 7 to 25% below PBEsol+U's in four oxides.", "By symmetry, the optical modes are 5Ag + 2B1g + 4B2g + 4B3g, seen in Raman spectra alone; 8B1u + 6B2u + 6B3u, seen in infrared spectra alone; and 4Au, seen in neither.", "Only a few kinds of bond are examined in naming a mode's motion, so it may also stretch others.", "The lines are at their harmonic, transverse frequencies. Stability away from Γ wasn't calculated. Intensities are areas, averaged over directions and for a mole of the formula as it's written. A relative one has the largest as 100, and is null where symmetry forbids the line. Brackets give the direction of the field that is absorbed. Only the main shares of the kinetic energy are given.", "The remaining notes are on the crystal's structure and ground state.", "In our tests on oxides, the gap in r²SCAN with a U missed measured ones by 0.5 eV on average, and was about as often too wide as too narrow.", "r²SCAN+U can choose the wrong magnetic order, or give one to a crystal that really has none."], "caution": "Some of these results are doubtful; see the notes after them.", "structure": {"cell": {"a": 5.944, "b": 5.956, "c": 8.386}, "sites": [["Mg", "4e", 0, 0.25, 0.6267], ["Fe", "4c", 0.25, 0.25, 0.25], ["Cr", "4a", 0, 0, 0], ["O", "8h", 0, 0.0192, 0.2378], ["O", "8i", 0.2257, 0.25, 0.0076]], "relaxed_in": "r²SCAN+U (U = 2.5 eV on Fe and 1 eV on Cr)", "starting_structure": "a calculated one from the Materials Project"}, "values": {"infrared_active_lines": 20, "strongest_line_cm-1": 435, "its_intensity_km_per_mol": 1059, "total_intensity_km_per_mol": 5052, "highest_polar_longitudinal_frequency_cm-1": 707, "lines": [{"frequency_cm-1": 153, "symmetry": "B3u (∥ a)", "relative_intensity": 1, "raman_active": false, "kinetic_energy": "Fe 75%, Cr 17%"}, {"frequency_cm-1": 156, "symmetry": "Au", "relative_intensity": null, "raman_active": false, "kinetic_energy": "Fe 80%"}, {"frequency_cm-1": 185, "symmetry": "B2u (∥ b)", "relative_intensity": 0, "raman_active": false, "kinetic_energy": "Cr 55%, Fe 27%, O 19%"}, {"frequency_cm-1": 194, "symmetry": "B3u (∥ a)", "relative_intensity": 3, "raman_active": false, "kinetic_energy": "Fe 59%, Mg 24%"}, {"frequency_cm-1": 222, "symmetry": "B2u (∥ b)", "relative_intensity": 5, "raman_active": false, "kinetic_energy": "Cr 42%, Mg 27%, O 27%"}, {"frequency_cm-1": 247, "symmetry": "B1u (∥ c)", "relative_intensity": 3, "raman_active": false, "kinetic_energy": "Fe 40%, Mg 28%, Cr 16%"}, {"frequency_cm-1": 251, "symmetry": "B1u (∥ c)", "relative_intensity": 7, "raman_active": false, "kinetic_energy": "Fe 55%, Cr 32%"}, {"frequency_cm-1": 262, "symmetry": "Au", "relative_intensity": null, "raman_active": false, "kinetic_energy": "Cr 71%, Fe 17%"}, {"frequency_cm-1": 291, "symmetry": "Ag", "relative_intensity": null, "raman_active": true, "kinetic_energy": "Mg 71%, O 29%"}, {"frequency_cm-1": 295, "symmetry": "B2g", "relative_intensity": null, "raman_active": true, "kinetic_energy": "Mg 73%, O 27%"}, {"frequency_cm-1": 296, "symmetry": "B3g", "relative_intensity": null, "raman_active": true, "kinetic_energy": "Mg 70%, O 30%"}, {"frequency_cm-1": 342, "symmetry": "B1g", "relative_intensity": null, "raman_active": true, "kinetic_energy": "O 100%"}, {"frequency_cm-1": 354, "symmetry": "B2g", "relative_intensity": null, "raman_active": true, "kinetic_energy": "O 97%"}, {"frequency_cm-1": 361, "symmetry": "B3u (∥ a)", "relative_intensity": 99, "raman_active": false, "kinetic_energy": "O 72%, Fe 17%"}, {"frequency_cm-1": 384, "symmetry": "B3u (∥ a)", "relative_intensity": 11, "raman_active": false, "kinetic_energy": "O 41%, Mg 34%, Fe 17%"}, {"frequency_cm-1": 388, "symmetry": "B1u (∥ c)", "relative_intensity": 74, "raman_active": false, "kinetic_energy": "Fe 51%, O 31%, Mg 18%"}, {"frequency_cm-1": 389, "symmetry": "B3g", "relative_intensity": null, "raman_active": true, "kinetic_energy": "O 99%", "motion": "stretches Cr–O"}, {"frequency_cm-1": 389, "symmetry": "B2u (∥ b)", "relative_intensity": 11, "raman_active": false, "kinetic_energy": "O 38%, Fe 32%, Mg 27%"}, {"frequency_cm-1": 396, "symmetry": "Ag", "relative_intensity": null, "raman_active": true, "kinetic_energy": "O 97%"}, {"frequency_cm-1": 411, "symmetry": "Au", "relative_intensity": null, "raman_active": false, "kinetic_energy": "O 80%, Cr 18%", "motion": "stretches Cr–O"}, {"frequency_cm-1": 422, "symmetry": "B1g", "relative_intensity": null, "raman_active": true, "kinetic_energy": "O 100%", "motion": "stretches Cr–O"}, {"frequency_cm-1": 428, "symmetry": "B2u (∥ b)", "relative_intensity": 12, "raman_active": false, "kinetic_energy": "O 43%, Cr 34%, Mg 21%", "motion": "stretches Cr–O"}, {"frequency_cm-1": 428, "symmetry": "B1u (∥ c)", "relative_intensity": 5, "raman_active": false, "kinetic_energy": "Cr 47%, Mg 26%, O 17%"}, {"frequency_cm-1": 432, "symmetry": "B3u (∥ a)", "relative_intensity": 17, "raman_active": false, "kinetic_energy": "O 55%, Cr 31%"}, {"frequency_cm-1": 435, "symmetry": "B2u (∥ b)", "relative_intensity": 100, "raman_active": false, "kinetic_energy": "O 63%, Cr 34%", "motion": "stretches Cr–O"}, {"frequency_cm-1": 455, "symmetry": "B1u (∥ c)", "relative_intensity": 36, "raman_active": false, "kinetic_energy": "Cr 62%, O 30%", "motion": "stretches Cr–O"}, {"frequency_cm-1": 484, "symmetry": "Au", "relative_intensity": null, "raman_active": false, "kinetic_energy": "O 99%"}, {"frequency_cm-1": 488, "symmetry": "B1u (∥ c)", "relative_intensity": 2, "raman_active": false, "kinetic_energy": "O 95%", "motion": "stretches Cr–O"}, {"frequency_cm-1": 518, "symmetry": "Ag", "relative_intensity": null, "raman_active": true, "kinetic_energy": "O 81%, Mg 19%"}, {"frequency_cm-1": 518, "symmetry": "B2g", "relative_intensity": null, "raman_active": true, "kinetic_energy": "O 82%, Mg 18%", "motion": "stretches Mg–O and Cr–O"}, {"frequency_cm-1": 524, "symmetry": "B3g", "relative_intensity": null, "raman_active": true, "kinetic_energy": "O 78%, Mg 22%", "motion": "stretches Mg–O and Cr–O"}, {"frequency_cm-1": 583, "symmetry": "B2u (∥ b)", "relative_intensity": 27, "raman_active": false, "kinetic_energy": "O 78%", "motion": "stretches Mg–O"}, {"frequency_cm-1": 584, "symmetry": "B1u (∥ c)", "relative_intensity": 27, "raman_active": false, "kinetic_energy": "O 80%", "motion": "stretches Mg–O and Cr–O"}, {"frequency_cm-1": 585, "symmetry": "B3u (∥ a)", "relative_intensity": 33, "raman_active": false, "kinetic_energy": "O 77%", "motion": "stretches Mg–O and Cr–O"}, {"frequency_cm-1": 587, "symmetry": "B2g", "relative_intensity": null, "raman_active": true, "kinetic_energy": "O 94%", "motion": "stretches Mg–O"}, {"frequency_cm-1": 597, "symmetry": "Ag", "relative_intensity": null, "raman_active": true, "kinetic_energy": "O 94%", "motion": "stretches Mg–O and Cr–O"}, {"frequency_cm-1": 601, "symmetry": "B3g", "relative_intensity": null, "raman_active": true, "kinetic_energy": "O 93%", "motion": "stretches Cr–O and Mg–O"}, {"frequency_cm-1": 623, "symmetry": "B1u (∥ c)", "relative_intensity": 2, "raman_active": false, "kinetic_energy": "O 94%", "motion": "stretches Mg–O"}, {"frequency_cm-1": 671, "symmetry": "Ag", "relative_intensity": null, "raman_active": true, "kinetic_energy": "O 100%", "motion": "stretches Mg–O"}]}, "ground_state": {"method": "r²SCAN+U", "program": "dft", "energy_above_hull_meV_per_atom": 21, "magnetic_order": "ferrimagnetic"}, "notes_on_the_results": {"notes": ["The second strongest line, at 361 cm⁻¹, is 99% as strong as the strongest, so a small error could make them change places.", "The Born charges, as means over directions and each element's atoms, are 2.24 for Mg, 3.44 for Fe, 2.75 for Cr and −2.11 for O. A line's dipole needn't follow from the mean Born charges, since their principal values run from 2.58 to 5.13 for Fe and from 2.09 to 4.00 for Cr."]}, "run_times": {"this_property": ["r²SCAN+U finite-difference Γ-point phonons with their ground state (14 atoms, 5×5×5 k-mesh, spin-polarised): 3.0 min on 16 vCPUs (Intel Xeon).", "r²SCAN+U single point with Berry-phase polarisation, 9 runs (14 atoms, 5×5×5 k-mesh, spin-polarised): 16 to 42 s each on 4 vCPUs (AMD EPYC), summing to 4.7 min.", "r²SCAN+U single point with Berry-phase polarisation, 7 runs (14 atoms, 5×5×5 k-mesh, spin-polarised): 12 to 22 s each on 16 vCPUs, summing to 2.0 min.", "HSE06 single point (14 atoms, 3×3×3 k-mesh, spin-polarised): 15 s on 16 vCPUs (AMD EPYC).", "HSE06 DFPT permittivity and Born charges with their ground state (14 atoms, 3×3×3 k-mesh, further k-points of its own for the field's response, spin-polarised): 2.7 min on 16 vCPUs (AMD EPYC).", "Together these used 2.5 vCPU-hours."]}}